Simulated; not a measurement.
{"formula": "Co2Zn", "space_group": "P-3m1", "property": "magnetic ground state among collinear orders", "method": {"name": "r²SCAN", "program": "dft", "known_error": "On metals of V to Ni other than oxides and halides in our tests, it told rightly whether a magnet has a net moment or is an antiferromagnet in 82 of 96, made strong magnets' net moments 14% too large on average, and gave moments to 13 of 22 that have no magnetic order. Its competing phases and elements may have used any of our builds. Put on one zero, their energies agreed within 0.13 meV per atom in nine of ten, but about one magnetic run in fifty ended in another state."}, "notes": ["The moments are spins alone, and a site's is that within a sphere whose radius is about 0.4 of its atom's shortest bond.", "r²SCAN puts the magnetic metals Cr, Fe and Co too low in energy beside many of their compounds, so one that has been made can seem unstable, most of all where that element is among its competing phases.", "Plain r²SCAN's moments in the antiferromagnetic metals that we tested were about right where the measured ones are large, but 1 to 2 μB too high where those are about 2 μB or less. Plain r²SCAN also gives moments, small or large, to many metals that have no magnetic order."], "caution": "Some of these results are doubtful; see the notes after them.", "values": {"magnetic_order": "antiferromagnetic", "kind_of_order_is_decided_in_this_method": true, "net_moment_μB_per_formula_unit": 0.0, "site_moments_μB": {"Co": [1.84, -1.84]}, "list_of_orders": [{"order": "the ground state's order (spins opposed in none of the Co–Co pairs at 2.42 Å, none at 2.54 Å and all at 4.53 Å)", "energy_meV_per_magnetic_atom": -7.7}, {"order": "parallel spins", "energy_meV_per_magnetic_atom": 0}, {"order": "spins opposed in 1/3 of the Co–Co pairs at 2.42 Å, 1/3 at 2.54 Å and 2/3 at 4.53 Å", "energy_meV_per_magnetic_atom": 162}, {"order": "spins opposed in all of the Co–Co pairs at 2.42 Å, none at 2.54 Å and all at 4.53 Å", "energy_meV_per_magnetic_atom": 190}]}, "structure": {"cell": {"a": 2.541, "c": 6.188}, "sites": [["Co", "2d", "1/3", "2/3", 0.3444], ["Zn", "1a", 0, 0, 0]], "relaxed_in": "r²SCAN", "starting_structure": "a calculated one from the Materials Project"}, "ground_state": {"method": "r²SCAN", "program": "dft", "energy_above_hull_meV_per_atom": 68}, "notes_on_the_results": {"notes": ["By their coarse meshes of k-points, the list's energies can be several meV off.", "Another structure of this formula, one from Alexandria in space group I4/mmm, lies 17 meV per atom below the crystal.", "Spins are parallel out to 4.40 Å, and opposed in all of the Co–Co pairs at 4.51 Å and in none at 5.08 Å. The spins form (001) layers 1.9 to 4.3 Å apart, two up and two down.", "This is the lowest state found from 11 collinear starts. The list's distances and energies, per Co, are from rougher runs with fewer k-points, on the structure relaxed from parallel spins. With the two compared states relaxed and with the full k-points, this state lies 8.7 meV per Co below parallel spins. The list leaves out further states, from +194 up."]}}